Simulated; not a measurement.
{"formula": "Zn2In2S5", "space_group": "R3m", "property": "Raman spectrum", "method": {"name": "harmonic modes at Γ, from force constants by displacements in r²SCAN+rVV10, and Born charges and Raman tensors by perturbation theory in r²SCAN, with Placzek's formula for a powder's areas at 532 nm and 300 K, off resonance", "program": "The DFT code, with our own scripts for the modes, their symmetries and their areas", "known_error": "In our tests on 40 insulators, half of 110 measured Raman lines were met within 1.4%, and nine in ten within 7%."}, "notes": ["Strongest means of largest area. Widths aren't calculated, and a narrow line may stand taller.", "Only a few kinds of bond are examined in naming a mode's motion, so it may also stretch others.", "Stability away from Γ wasn't calculated."], "caution": "Some of these results are doubtful; see the notes after them.", "values": {"lines_allowed_by_symmetry": 16, "strongest_line_cm-1": null, "strongest_line_percent_of_area": null, "strongest_line_efficiency_1e-9_per_cm_per_sr": null, "total_efficiency_1e-9_per_cm_per_sr": null, "lines": [{"frequency_cm-1": 33, "symmetry": "E", "area_percent_of_strongest": null, "kinetic_energy_and_motion": "In 61%, S 25%"}, {"frequency_cm-1": 43, "symmetry": "E", "area_percent_of_strongest": null, "kinetic_energy_and_motion": "Zn 58%, S 28%"}, {"frequency_cm-1": 51, "symmetry": "E", "area_percent_of_strongest": null, "kinetic_energy_and_motion": "Zn 45%, In 31%, S 24%"}, {"frequency_cm-1": 94, "symmetry": "A1", "area_percent_of_strongest": null, "kinetic_energy_and_motion": "In 59%, S 25%, Zn 17%"}, {"frequency_cm-1": 117, "symmetry": "A1", "area_percent_of_strongest": null, "kinetic_energy_and_motion": "Zn 48%, S 26%, In 26%"}, {"frequency_cm-1": 169, "symmetry": "E", "area_percent_of_strongest": null, "kinetic_energy_and_motion": "S 91%"}, {"frequency_cm-1": 184, "symmetry": "A1", "area_percent_of_strongest": null, "kinetic_energy_and_motion": "Zn 50%, In 33%, S 16%"}, {"frequency_cm-1": 194, "symmetry": "A1", "area_percent_of_strongest": null, "kinetic_energy_and_motion": "S 62%, Zn 37%"}, {"frequency_cm-1": 226, "symmetry": "E", "area_percent_of_strongest": null, "kinetic_energy_and_motion": "S 78%, In 22%"}, {"frequency_cm-1": 232, "symmetry": "E", "area_percent_of_strongest": null, "kinetic_energy_and_motion": "S 74%, Zn 26%; stretches Zn–S"}, {"frequency_cm-1": 262, "symmetry": "A1", "area_percent_of_strongest": null, "kinetic_energy_and_motion": "S 88%"}, {"frequency_cm-1": 293, "symmetry": "E", "area_percent_of_strongest": null, "kinetic_energy_and_motion": "S 70%, Zn 30%; stretches Zn–S"}, {"frequency_cm-1": 306, "symmetry": "E", "area_percent_of_strongest": null, "kinetic_energy_and_motion": "S 80%, In 20%"}, {"frequency_cm-1": 308, "symmetry": "A1", "area_percent_of_strongest": null, "kinetic_energy_and_motion": "S 85%; stretches Zn–S"}, {"frequency_cm-1": 339, "symmetry": "A1", "area_percent_of_strongest": null, "kinetic_energy_and_motion": "S 83%"}, {"frequency_cm-1": 401, "symmetry": "A1", "area_percent_of_strongest": null, "kinetic_energy_and_motion": "S 85%; stretches Zn–S"}], "optical_modes_by_where_symmetry_allows_them": {"Raman and infrared": "8A1 + 8E"}, "mean_electronic_permittivity": 7.21}, "structure": {"cell": {"a": 3.864, "c": 45.492}, "sites": [["Zn", "3a", 0, 0, 0], ["Zn", "3a", 0, 0, 0.1691], ["In", "3a", 0, 0, 0.407], ["In", "3a", 0, 0, 0.585], ["S", "3a", 0, 0, 0.0961], ["S", "3a", 0, 0, 0.2233], ["S", "3a", 0, 0, 0.3522], ["S", "3a", 0, 0, 0.4886], ["S", "3a", 0, 0, 0.951]], "relaxed_in": "r²SCAN+rVV10", "starting_structure": "a calculated one from the Materials Project"}, "ground_state": {"method": "r²SCAN+rVV10", "program": "dft", "energy_above_hull_meV_per_atom": 86, "magnetic_order": "none"}, "notes_on_the_results": {"notes": ["In r²SCAN+rVV10 the least direct gap is only 0.37 eV, under our limit of 0.7 eV, below which a response of third order depends strongly on the gap, and may not be converged. So the lines' areas are unsettled, and nothing that rests on them counts as a value.", "Its lines under 50 cm⁻¹ aren't counted among the strongest, in the shares or in the efficiencies. They lie close to the laser's own line, and their areas go nearly as the inverse square of an unsure frequency. As calculated, and in percent of the strongest line above 50 cm⁻¹, those areas are 89 at 33 and 25 at 43 cm⁻¹.", "By the unsettled areas, the line of largest area above 50 cm⁻¹, at 308 cm⁻¹ and of symmetry A1, has an efficiency of 6179 × 10⁻⁹ per cm and steradian, and 18% of the area of all the transverse lines above 50 cm⁻¹. Together, they have 34153 × 10⁻⁹ per cm and steradian.", "The line at 51 cm⁻¹ is 78% as strong as the strongest, so the calculation's error could make them change places.", "A spectrum might not resolve the strongest and the line at 306.1 cm⁻¹. As one line, they would have an efficiency of 8708 × 10⁻⁹ per cm and steradian, but only vibrations that symmetry makes equal count as one line here.", "In the vibration at 308 cm⁻¹, with the largest move of an atom taken as 0.1 Å, the first-order changes of length include −0.04 to +0.10 Å for Zn–S (2.23 to 2.47 Å long, and changing most at 2.47) and −0.07 to +0.02 Å for In–S (2.45 to 2.68 Å long, and changing most at 2.49).", "With a least direct gap of only 0.37 eV in r²SCAN+rVV10, the Raman strengths are rough, and in our test a gap of 1.2 eV gave ZnO the wrong strongest line. They grow fast as a gap narrows, so any error in the gap shows in them, and a laser of 2.33 eV that is near the real gap, or above it, gives other strengths, by resonance.", "Polar modes are given at their transverse frequencies, with only the Raman area that is scattered within about 15 cm⁻¹ of those. Their longitudinal and oblique waves scatter at other frequencies, up to 409 cm⁻¹, and are left out of the lines, the total and the shares.", "The remaining notes are on the crystal's structure and ground state.", "In r²SCAN+rVV10, a gap as narrow as this crystal's is often half the real one, or less."]}, "run_times": {"this_property": ["r²SCAN+rVV10 finite-difference Γ-point phonons with their ground state (9 atoms, 200 k-points): 81 s on 16 vCPUs (AMD EPYC).", "r²SCAN DFPT permittivity and Born charges with their ground state (9 atoms, 200 k-points, further k-points of its own for the field's response): 50 s on 16 vCPUs (Intel Xeon).", "r²SCAN DFPT Raman tensors and χ⁽²⁾ with their ground state (9 atoms, 64 k-points, 432-point k-mesh for the density and further k-points of its own for the field's response): 8.5 min on 16 vCPUs (AMD EPYC).", "Together these used 2.9 vCPU-hours."]}}